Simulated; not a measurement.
{"formula": "BaCaAmSbO6", "space_group": "C2/c", "property": "magnetic ground state among collinear orders", "method": {"name": "r²SCAN", "program": "dft", "known_error": "On compounds of Ce, Yb and the actinides in our tests, it told rightly whether a magnet has a net moment or is an antiferromagnet in 29 of 41, and gave moments to 30 of 43 that have no magnetic order."}, "notes": ["The moments are spins alone, and a site's is that within a sphere whose radius is about 0.4 of its atom's shortest bond.", "The values with spin–orbit coupling rest on a further run, with no atom moved and the spins started along c. All the others leave it out.", "Nearly all the compounds of Am from which the hull is built are copies of like elements' compounds, so a missing competing phase is likelier than usual.", "A partly filled 5f shell has several states in r²SCAN, and a calculation can end in one that is up to 0.1 eV per atom above the lowest, with another gap and another ranking of the magnetic orders. In our tests against measurement, r²SCAN bound trivalent americium too weakly, by about 0.8 eV for each Am atom, and tetravalent by 0.4. So it can make americium divalent where it really isn't.", "The moments on americium are the spins alone, without the orbital moment. In trivalent americium, the usual kind, the orbital moment cancels the spin, so americium may really have no moment.", "r²SCAN puts the filled 5f levels of americium too high and the empty ones too low, so the real gap may be much wider than r²SCAN's, as it was by 1.5 to 2 eV in our tests of three dioxides.", "With spin–orbit coupling a gap in r²SCAN is usually too narrow, so it needn't be nearer the real one than the gap without."], "caution": "Some of these results are doubtful; see the notes after them.", "structure": {"cell": {"a": 8.426, "b": 8.295, "c": 8.484, "beta": 90.2}, "sites": [["Ba", "4e", 0, 0.0154, 0.25], ["Ca", "4e", 0, 0.5161, 0.25], ["Am", "4c", 0.25, 0.25, 0], ["Sb", "4d", 0.25, 0.25, 0.5], ["O", "8f", 0.0231, 0.3027, 0.4425], ["O", "8f", 0.1941, 0.2747, 0.7295], ["O", "8f", 0.2018, 0.0165, 0.5051]], "relaxed_in": "r²SCAN", "starting_structure": "a guess, made by putting other elements into another crystal's structure, with its cell estimated from like compounds, by learned potentials and a fit to DFT's volumes"}, "values": {"magnetic_order": "ferromagnetic", "kind_of_order_is_decided_in_this_method": true, "net_moment_μB_per_formula_unit": 6.0, "magnetisation_T": 0.47, "site_moments_μB": {"Am": 5.29}, "with_spin_orbit": {"sizes_of_spin_moments_μB": {"Am": 5.1}, "net_spin_moment_μB_per_formula_unit": 5.82}, "without_it_on_the_same_k_points": {"sizes_of_spin_moments_μB": {"Am": 5.29}, "net_spin_moment_μB_per_formula_unit": 6.0}, "list_of_orders": [{"order": "parallel spins", "energy_meV_per_magnetic_atom": 0}, {"order": "spins opposed in all of the Am–Am pairs at 5.91 Å, none at 5.93 Å and all at 5.97 Å", "energy_meV_per_magnetic_atom": 1.8}, {"order": "spins opposed in half of the Am–Am pairs at 5.91 Å, half at 5.93 Å and none at 5.97 Å", "energy_meV_per_magnetic_atom": 2.8}, {"order": "spins opposed in none of the Am–Am pairs at 5.91 Å, half at 5.93 Å and half at 5.97 Å", "energy_meV_per_magnetic_atom": 2.8}]}, "ground_state": {"method": "r²SCAN", "program": "dft", "energy_above_hull_meV_per_atom": 68}, "notes_on_the_results": {"notes": ["By their coarse meshes of k-points, the list's energies can be several meV off.", "The crystal's relaxation began in space group P-1 with 20 atoms in the primitive cell, and ended within 0.03 Å of the higher symmetry of space group C2/c.", "This is the lowest state found from nine collinear starts. The list's distances and energies, per Am, are from rougher runs with fewer k-points, on the structure relaxed from parallel spins. With the two compared states relaxed and with the full k-points, the best other state lies 1.8 meV per Am higher. The list leaves out further states, from +3.1 up."]}}